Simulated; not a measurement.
{"formula": "Lu2Mo3O12", "space_group": "Pbcn", "property": "point defect", "of": {"defect": "Lu on Mo's site", "site_is_one_of": [["Mo", "4c", 0, 0.974, 0.25], ["Mo", "8d", 0.1439, 0.3939, 0.383]]}, "method": {"name": "r²SCAN supercell at one k-point, searched from several starting structures in PBEsol, corrected for its size, and set against HSE06's band edges", "program": "VASP 6.6.1, with our DFT code for the band edges and the permittivity, and pydefect 0.10.1 for the correction"}, "notes": ["Charges from +3 to −3 were calculated, in a supercell of 68 atoms whose images lie 9.9 Å apart. There, at one mean-value k-point, away from Γ, VASP relaxed 33 defect structures with PBEsol, and then, with r²SCAN, the best at each charge that the defect held. A relaxation stops, often at its first step in the second functional, once it is predicted to gain under 4 meV more in the first or 8 meV in the second, and that gain is counted. One that runs out of steps may have up to 50 meV left. The size correction (after Kumagai and Oba) uses a static permittivity of 6.7 to 7.3 by axis.", "The remaining notes are on the crystal's structure and ground state.", "In a wide-gap oxide of Ti, V, Nb, Ta, Mo or W, the gap in r²SCAN is typically 0 to 15% below the measured edge of absorption, by our tests."], "caution": "Some of these results are doubtful; see the notes after them.", "structure": {"cell": {"a": 13.753, "b": 9.877, "c": 9.982}, "sites": [["Lu", "8d", 0.1183, 0.2492, 0.0338], ["Mo", "4c", 0, 0.974, 0.25], ["Mo", "8d", 0.1439, 0.3939, 0.383], ["O", "8d", 0.0312, 0.3221, 0.4268], ["O", "8d", 0.0602, 0.1286, 0.8682], ["O", "8d", 0.0858, 0.0778, 0.1684], ["O", "8d", 0.1399, 0.4298, 0.9102], ["O", "8d", 0.1668, 0.3616, 0.2122], ["O", "8d", 0.2364, 0.3216, 0.4826]], "relaxed_in": "r²SCAN", "starting_structure": "a calculated one from the Materials Project"}, "values": {"stable_charges": null, "transition_levels": null, "formation_energy_with_fermi_level_at_valence_band_top_eV": null, "formation_energy_with_fermi_level_in_mid_gap_eV": null}, "ground_state": {"method": "r²SCAN", "program": "our DFT code", "energy_above_hull_meV_per_atom": 0, "magnetic_order": "none"}, "notes_on_the_results": {"notes": ["The band edges are HSE06's, by our DFT code, 5.5 eV apart. Aligned by the mean electrostatic potential, HSE06's valence-band top lies 0.72 eV below r²SCAN's, and its conduction-band bottom 0.37 eV above r²SCAN's, whose gap is 4.39 eV with the supercell's settings. Unless it is said below, a deep level stays put while those edges move, so its depth changes by that edge's shift.", "The defect's levels aren't settled, since at a charge of +3 the whole cell rearranged. Started from the same rearrangement, the perfect supercell gains nothing that matters in PBEsol, so the rearrangement is the defect's own, and reaches too far for this cell.", "The study goes on without counting those runs of the defect, so none of the numbers below is settled. As the Fermi level rises through the gap, the defect's charge goes from +2 to 0, then −2, then −3. (+2/0) lies 2.06 eV above the valence-band top and 3.43 eV below the conduction-band bottom. It takes more than one electron at once (negative U), and there the charge +1 lies 0.85 eV higher. (0/−2) isn't settled: it comes out 3.09 eV above the valence-band top and 2.40 eV below the conduction-band bottom, but would move towards the trapped hole's level by as much as that one is too deep, divided by its change of charge. The crossing (0/−3) doesn't depend on that, and lies 3.49 eV above the valence-band top. (−2/−3) lies 4.29 eV above the valence-band top and 1.19 eV below the conduction-band bottom: its hole traps itself on and around one Lu (one with 4 O neighbours). That comes from the closed shell's own orbital, counted from the band edge, which avoids the self-interaction that spreads such a carrier. This level moves with that edge, so HSE06's shift is no part of its depth.", "At a charge of −3, it has 4 O at 2.07 Å, where Mo had 4 O at 1.76 Å, and lies 0.3 Å off the site. At a charge of 0, with one unpaired electron and 95% of the atoms' spin on two O, it has 5 O at 1.98 to 2.35 Å, where Mo had 4 O at 1.76 Å, and lies 1.4 Å off the site, and one O atom has moved 1.6 Å off its site, and two O have formed a bond of 1.35 Å. At a charge of +2, with three unpaired electrons and 94% of the atoms' spin on four O, it has 5 O at 1.99 to 2.37 Å, where Mo had 4 O at 1.76 Å (of which 1 O is now 2.51 Å away), and lies 2.1 Å off the site, and one O atom has moved 2.3 Å off its site, and two O have formed a bond of 1.31 Å. At a charge of −2 the defect has the trapped hole. 45% of its orbital is on one Lu, with 40% in all on two O nearby. The Lu's 4 bonds to O, of 2.07 Å, shorten by 0.05 Å.", "Formation energy, not settled: 7.01 eV with the Fermi level in mid-gap (2.89 eV at the valence-band top and 1.02 eV at the conduction-band bottom), under the conditions of growth that favour the defect most, with chemical potentials, counted from the elements at 0 K, of −8.21 eV for Lu and −5.45 eV for Mo, in equilibrium with O₂ gas at 1000 K and 1 bar and solid Lu₂MoO₆ from the Materials Project. Under the conditions that favour it least, it costs 2.27 eV more.", "At a charge of −1 the defect can capture a hole from the valence-band top, which frees 3.11 eV. Its luminescence isn't settled, since its levels aren't, so these numbers are only for information. The atoms then move, by 19.2 amu^½ Å in mass-weighted distance, and give 1.35 eV to phonons, so the emission peaks at 1.77 eV. Of that relaxation, 0.31 eV is the correction for the cell's size, mostly for the ions' polarisation beyond it. The motion and its forces are only those within the cell. By the forces that set off that motion, the phonons' mean energy is 42 meV, and so the Huang–Rhys factor is 32. That makes the band 0.56 eV wide at half its height in the cold, and 0.68 eV at 300 K. The two states' parabolas cross 0.58 eV up, which is the classical barrier to capture without light. Any error in HSE06's gap passes into these energies. This capture is at the level (0/−1), 3.11 eV above the valence-band top and 2.37 eV below the conduction-band bottom. That isn't among the levels above, since the state at a charge of −1 misses being stable by 0.03 eV where it comes nearest. In that state, it has 4 O at 2.00 to 2.17 Å, where Mo had 4 O at 1.76 Å, and lies 0.4 Å off the site, and 2 O atoms have moved 0.8 to 1.0 Å off their sites, and two O have formed a bond of 1.49 Å.", "At a charge of +3 and −1 at least one starting structure didn't settle, or rearranged the whole cell, and is left out. It didn't settle on every site, so a lower one may have been missed.", "These further numbers aren't settled. A state at a charge of +3 isn't counted, since the whole cell rearranged. If it is counted, then by r²SCAN's own states, at +3, +2, +1, 0, −1, −2 and −3, without the trapped one, (+3/+2) lies 0.13 eV above the valence-band top.", "Each charge's spin was chosen at a k-point that splits degenerate levels, and in PBEsol unless another came close there, so a higher one may be the true one. At a charge of +2 it has moved so far that it is really an interstitial beside a vacancy. Only the nearest neighbours are listed, so longer bonds may be left out."], "on_the_method": {"known_error": "This sort of defect wasn't checked systematically, but donors' levels deeper than 0.1 eV were 0.4 eV from measured ones on average, and anion vacancies' 0.6 eV; formation energies were 0.5 eV off for Schottky and Frenkel pairs, nearly all in halides, and a like calculation of neutral oxygen vacancies was 0.8 eV off."}}, "run_times": {"this_property": ["Our DFT code, r²SCAN single point (68 atoms, 8 k-points): 43 s on 4 vCPUs (Intel Xeon 6975P-C).", "Our DFT code, HSE06 single point with band energies (68 atoms, 4 k-points, bands at 4 k-points): 17 min on 32 vCPUs (AMD EPYC).", "Our DFT code, r²SCAN single point with band energies (68 atoms, 3×3×3 k-mesh, bands at 4 k-points): 2.1 min on 4 vCPUs (Intel Xeon Platinum 8259CL).", "Our DFT code, r²SCAN DFPT Γ-point phonons, permittivity and Born charges with their ground state (68 atoms, 8 k-points, further k-points of its own for the field's response): 8.0 min on 16 vCPUs (AMD EPYC).", "pydefect, finite-size charge corrections, 44 runs: 2 to 6 s each on 4 vCPUs, summing to 1.9 min.", "Its runs, timed or not, include those on the perfect crystal, and any on an element, but not those behind its hull of competing phases."]}}